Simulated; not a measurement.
{"property": "formation energy and charge levels of a defect in a 2D semiconductor or insulator", "host": "monolayer ZrS₂ (1T)", "formula": "ZrS2", "defect": "Ru on a site of Zr", "symbol": "Ru_Zr", "series": ["Atoms on a site of Zr, in monolayer ZrS₂, with what is put in changing", "Monolayers with Ru on the site of a cation, with the host changing"], "method": "Plane-wave PAW DFT in our DFT code, on a free-standing monolayer that repeats only in its plane, with no symmetry and no vibrations. r²SCAN+rVV10 made 66 rough relaxations in a cell of 36 sites at one k-point, from different sites, remade bonds, random moves and net spins, and from the lowest neutral shapes among 120 relaxations in a learned potential. The search had no starts from the learned potential PET-MAD. In 3,051 other cases its starts gave a neutral form over 0.1 eV (4% of a typical gap) below the other first starts' in 1.0%, and such a form of another defect in 2.4%. That test covered only neutral states. r²SCAN+rVV10 relaxed the lowest few at each charge in the main cell of 108 sites at Γ, and HSE06, which has no dispersion here, relaxed the lowest few of those, and each charge's shape at the next. r²SCAN+rVV10 also tried HSE06's lowest. rev-vdW-DF2 relaxed only r²SCAN+rVV10's lowest, or failing that HSE06's. Each of these three functionals has its own lattice, which is held. Forces were brought under 0.025 eV/Å. The charges from −2 to +2 were tried. The screened hybrid is a single point on HSE06's structure. It is r²SCAN with a share of exact exchange that follows the sheet's calculated screening, from 9% at short range to 100% at long range. Spin–orbit coupling is only in the values that name it, which are single points with any moment along the normal. Each listed charge's lowest state in the main cell was tested by our DFT code's search for lower electronic states. A charged cell is corrected to a lone defect by our own form of the dielectric-slab correction (after Komsa and others, Phys. Rev. X 4, 031044), with r²SCAN+rVV10's static polarisabilities and the far atoms' potentials.", "lab_check_and_known_error": "This kind missed its lab check for levels, sites and ionisation energies, and passed it for the type of doping. The levels were measured by tunnelling in Mo and W dichalcogenides on substrates, while these sheets are free, and are themselves uncertain by 0.1 to 0.35 eV. With spin–orbit shifts added, HSE06's one-electron levels missed 21 measured depths by 0.30 eV on average (14% of the gap, against a mark of 10%), mostly by being shallower, and ordered 87% of clearly different pairs rightly. Its charge transition levels missed 12 by 0.29 eV (15%), the screened hybrid's by 0.27 (14%), and both ordered only 55% rightly. HSE06 had the measured type of doping in 24 of 26 cases, and the site, shape or spin in 10 of 14, some of them measured on thicker crystals, and two hosts' ionisation energies missed by 3% on average. Before doubtful measurements were set aside those were 25 of 29, 10 of 15 and, for three hosts, 6%. No formation energy was checked against a measurement. In r²SCAN+rVV10, and mostly in Mo and W dichalcogenides, a cell about twice as large moved formation energies and levels by 0.02 eV on average (under 1% of the mean energy or gap), though a shallow carrier's can move by 0.2. In that functional VASP repeated 49 formation energies to 0.02 eV on average (0.7% of their mean size), and 99 levels to under 0.01 eV (0.3% of the gap). In 59 cases from across this kind, a search with three times the starts found an HSE06 state that was over 0.1 eV lower (4% of a typical gap) at 10 of 195 charges, by up to 0.85 eV, though at none in a Mo or W dichalcogenide.", "definitions": "A defect counts as named while its guests stay near their sites and no other atom leaves its own by most of a bond. Other defects of the same atoms, such as swaps, weren't searched in full. Charge transition levels are thermodynamic, between the lowest shapes and spins found at each charge, and include the weakly screened energy of charging a sheet in vacuum. Of the band gaps, only the screened hybrid's and G₀W₀'s have that energy too, so a level just beyond another method's edge (a negative depth) can be inside a free sheet's gap. The screened hybrid's depths can be a few tenths of an eV too large, as its gap is mostly wider than G₀W₀'s and lacks spin–orbit coupling. A substrate or a dielectric would narrow the gap, and make donors and acceptors shallower. A carrier spreads over the cell if its mean weight on the outer half of the atoms is over 60% of that on all. A charge that is only such a carrier isn't counted, and a method that doesn't hold a charge has no value for its levels. A defect that is positive at mid-gap acts as a donor, and one that is negative as an acceptor, while a neutral one may still be a deep trap. There two charges are given where a level lies within 0.1 eV, and a neutral defect's spread carrier counts as given up. The screening length is 2π times the in-plane polarisability. One-electron levels are Kohn–Sham eigenvalues above that method's valence band, aligned by the far atoms with no charge correction. They're among the ten bands on either side of the last filled one, less those that spread over the cell. Without spin or spin–orbit coupling each holds two electrons. HSE06's solid reservoirs have r²SCAN+rVV10's cells, which are scaled to its own minimum unless they hold layers, chains or molecules. In a limit that is rich in one of the host's elements, the monolayer sets the other's, and no further compound is considered. A method in which the monolayer is unstable against its elements has no such limits. Heights count from the bent sheet, and nearest atoms are in Å from the defect's middle, with z along the normal. Moments are Hirshfeld's. A small v is a vacancy.", "notes": ["HSE06 suits metals poorly, so its formation energies that rest on metallic Ru are less sure, though the levels don't rest on that. In HSE06, r²SCAN+rVV10 and rev-vdW-DF2 that metal has a cohesion of about 5.3, 6.7 and 7.2 eV an atom.", "In the screened hybrid the charge +2 isn't listed as stable, since it's the lowest only at Fermi levels where the perfect sheet itself traps carriers, or within 0.05 eV of those."], "host_values": {"lattice_constants_Å": {"HSE06": [3.678], "r²SCAN+rVV10": [3.678], "rev-vdW-DF2": [3.664]}, "bonds_in_HSE06_Å": {"Zr–S": [2.56]}, "band_gap_eV": {"HSE06": 2.05, "screened hybrid": 2.86, "r²SCAN+rVV10": 1.54, "rev-vdW-DF2": 1.14, "r²SCAN+rVV10 with spin–orbit coupling": 1.49, "G₀W₀ from r²SCAN, on HSE06's structure": 2.77}, "valence_band_from_the_vacuum_eV": {"HSE06": -7.11, "screened hybrid": -7.51, "r²SCAN+rVV10": -6.8, "rev-vdW-DF2": -6.59, "r²SCAN+rVV10 with spin–orbit coupling": -6.76}, "static_screening_length_in_r²SCAN+rVV10_Å": 122.3, "carriers_trapped_by_the_perfect_sheet": {"about": "In the same cells and methods, the sheet with no defect was searched for a pair of holes or of electrons that traps itself, from joined atoms and broken bonds, and in HSE06 for a single carrier, from a few distortions. A positive depth means that they are lower trapped than in the band, and a negative one that the state is metastable. No barrier to trapping was calculated, and none of this was checked against a measurement.", "states": [{"carriers": "two holes", "structure_in_HSE06": "Of the host's atoms, these have drawn together: S–S from 3.68 to 2.08 Å. Of the host's atoms, these have drawn apart: S–Zr from 2.56 to 3.67 Å (×2). The sheet bends by 0.3 Å across the cell.", "transition": "(+2/0)", "above_the_valence_band_eV": {"HSE06": -0.04, "screened hybrid": 0.24, "r²SCAN+rVV10": -0.44}}]}, "formation_energy_eV_per_formula_unit": {"HSE06": -5.29, "r²SCAN+rVV10": -5.19, "rev-vdW-DF2": -4.7}}, "formation_energy_when_neutral_eV": {"from hcp Ru and hcp Zr": {"HSE06": 5.04, "r²SCAN+rVV10": 5.38, "rev-vdW-DF2": 5.11}, "on the two limits": "They are lower bounds, since a guest's own compounds with the host's elements may form first, which can raise them by several eV.", "Zr-rich, with Ru from hcp Ru": {"HSE06": 5.04, "r²SCAN+rVV10": 5.38, "rev-vdW-DF2": 5.11}, "S-rich, with Ru from hcp Ru": {"HSE06": -0.25, "r²SCAN+rVV10": 0.19, "rev-vdW-DF2": 0.41}}, "charge_with_the_Fermi_level_at_mid_gap": {"HSE06": "0 or -1", "screened hybrid": "0 or -1", "r²SCAN+rVV10": "0 or -1", "rev-vdW-DF2": "0 or -1"}, "charges_stable_within_the_gap": {"HSE06": [1, 0, -1, -2], "screened hybrid": [1, 0, -1, -2]}, "charge_transition_levels": [{"transition": "(+2/+1)", "caution": "Some of these results are doubtful; see the notes after them.", "from_the_vacuum_eV": {"HSE06": -7.13, "screened hybrid": -7.41, "r²SCAN+rVV10": -7.49, "rev-vdW-DF2": -7.37, "r²SCAN+rVV10 with spin–orbit coupling": -7.49}, "above_the_valence_band_eV": {"HSE06": -0.02, "screened hybrid": 0.1, "r²SCAN+rVV10": -0.69, "rev-vdW-DF2": -0.78, "r²SCAN+rVV10 with spin–orbit coupling": -0.73}, "below_the_conduction_band_eV": {"HSE06": 2.07, "screened hybrid": 2.76, "r²SCAN+rVV10": 2.23, "rev-vdW-DF2": 1.91, "r²SCAN+rVV10 with spin–orbit coupling": 2.23}, "notes_on_the_results": {"caution": ["In HSE06 and the screened hybrid the perfect sheet's own level for trapped holes is deeper than this one or within 0.2 eV of it, so in this step the defect holds them little better, if at all. At the charge +2 the carrier is lower when spread over the cell in r²SCAN+rVV10, where a higher state that holds it is counted."]}}, {"transition": "(+1/0)", "from_the_vacuum_eV": {"HSE06": -6.88, "screened hybrid": -6.8, "r²SCAN+rVV10": -6.64, "rev-vdW-DF2": -6.6, "r²SCAN+rVV10 with spin–orbit coupling": -6.64}, "above_the_valence_band_eV": {"HSE06": 0.22, "screened hybrid": 0.71, "r²SCAN+rVV10": 0.16, "rev-vdW-DF2": 0.0, "r²SCAN+rVV10 with spin–orbit coupling": 0.12}, "below_the_conduction_band_eV": {"HSE06": 1.83, "screened hybrid": 2.15, "r²SCAN+rVV10": 1.37, "rev-vdW-DF2": 1.14, "r²SCAN+rVV10 with spin–orbit coupling": 1.37}}, {"transition": "(0/-1)", "from_the_vacuum_eV": {"HSE06": -6.11, "screened hybrid": -6.08, "r²SCAN+rVV10": -6.0, "rev-vdW-DF2": -6.08, "r²SCAN+rVV10 with spin–orbit coupling": -6.0}, "above_the_valence_band_eV": {"HSE06": 1.0, "screened hybrid": 1.42, "r²SCAN+rVV10": 0.8, "rev-vdW-DF2": 0.51, "r²SCAN+rVV10 with spin–orbit coupling": 0.76}, "below_the_conduction_band_eV": {"HSE06": 1.06, "screened hybrid": 1.43, "r²SCAN+rVV10": 0.73, "rev-vdW-DF2": 0.63, "r²SCAN+rVV10 with spin–orbit coupling": 0.74}}, {"transition": "(-1/-2)", "from_the_vacuum_eV": {"HSE06": -5.28, "screened hybrid": -5.33, "r²SCAN+rVV10": -5.36, "rev-vdW-DF2": -5.6, "r²SCAN+rVV10 with spin–orbit coupling": -5.36}, "above_the_valence_band_eV": {"HSE06": 1.83, "screened hybrid": 2.18, "r²SCAN+rVV10": 1.44, "rev-vdW-DF2": 1.0, "r²SCAN+rVV10 with spin–orbit coupling": 1.4}, "below_the_conduction_band_eV": {"HSE06": 0.23, "screened hybrid": 0.68, "r²SCAN+rVV10": 0.09, "rev-vdW-DF2": 0.14, "r²SCAN+rVV10 with spin–orbit coupling": 0.09}}], "agreement_of_the_methods": "HSE06, r²SCAN+rVV10 and rev-vdW-DF2 agree on the sign of the formation energy from the elements, and span 0.34 eV, or 6% of the largest. HSE06, screened hybrid, r²SCAN+rVV10 and rev-vdW-DF2 agree on its charge at mid-gap, though a level lies close to there. From the vacuum, the 4 functionals' (+2/+1) levels span 0.36 eV, or 18% of HSE06's gap. From the vacuum, the 4 functionals' (+1/0) levels span 0.28 eV, or 14% of HSE06's gap. From the vacuum, the 4 functionals' (0/-1) levels span 0.11 eV, or 5% of HSE06's gap. From the vacuum, the 4 functionals' (-1/-2) levels span 0.32 eV, or 16% of HSE06's gap.", "states": [{"charge": 2, "method": "HSE06", "net_spin_μB": 2, "structure": "One S lies 0.26 Å outwards and 1.01 Å sideways from a site of S, with 1 S at 2.08 Å and 2 Zr at 2.60 and 2.74 Å. From it, that site's other neighbours are 1 Zr at 3.86 Å. One Ru lies 0.24 Å sideways from a site of Zr, with 6 S at 2.35, 2.38, 2.40, 2.44 and 2.46 (×2) Å and 5 Zr at 3.38, 3.51, 3.63 and 3.76 (×2) Å. Around a taken site of Zr, S–S has closed from 3.68 to 3.17 Å. Those two sites are 4.47 Å apart. Of the host's atoms, these have drawn apart: S–Zr from 2.56 to 3.54 Å. The sheet bends by 0.3 Å across the cell.", "largest_moments_μB": ["Ru 1.46", "S 0.11", "S 0.10"], "Bader_charges_e": ["S -0.56", "Ru +0.97"], "one_electron_levels_in_the_gap_eV": {"HSE06": ["1.30: down, empty, 49% on Ru, 36% on S, 15% on Zr", "1.42: down, empty, 56% on Ru, 31% on S, 13% on Zr"], "r²SCAN+rVV10 with spin–orbit coupling": ["0.10: filled", "0.63: empty", "0.71: empty"]}, "charge_correction_eV": 1.76, "nearest_atoms": ["S -0.24 -1.59 1.51", "Ru 0.24 1.59 -0.08", "S -1.16 0.27 1.35", "S -1.65 2.59 -1.33", "S 0.09 3.60 1.34", "S 1.97 0.79 1.29", "S 0.14 -0.23 -1.61", "S 1.81 2.75 -1.54", "Zr -1.87 -1.49 -0.52", "Zr 1.94 -1.34 -0.13", "Zr 0.03 -4.97 -0.33", "S -3.56 -2.47 1.11", "S 1.79 -3.52 -1.41", "Zr 3.75 1.77 -0.25", "S 1.74 -5.68 1.35", "Zr -1.76 4.78 0.01", "S -1.77 -5.65 1.26", "S 3.62 -2.46 1.38", "Zr 1.86 4.84 -0.06", "S -1.73 -3.66 -1.66", "Zr -3.85 1.82 -0.35"], "next_states_found": [{"higher_by_eV": {"HSE06": 0.08}, "net_spin_μB": 2, "structure": "One Ru lies 0.07 Å along the normal and 0.51 Å sideways from a site of Zr, with 6 S at 2.23, 2.33, 2.39, 2.43 and 2.46 (×2) Å and 3 Zr at 3.31, 3.38 and 3.49 Å. Around a taken site of Zr, S–S has closed from 3.68 to 3.21 Å. Of the host's atoms, these have drawn together: S–S from 3.57 to 2.14 Å. The sheet bends by 0.3 Å across the cell."}]}, {"charge": 1, "method": "HSE06", "net_spin_μB": 3, "structure": "One Ru lies 0.19 Å along the normal from a site of Zr, with 6 S at 2.33 (×3), 2.48 (×2) and 2.49 Å and 6 Zr at 3.69 Å.", "largest_moments_μB": ["Ru 1.88", "S 0.22", "S 0.22", "S 0.21"], "Bader_charges_e": ["Ru +1.09"], "one_electron_levels_in_the_gap_eV": {"HSE06": ["1.04 (×2): down, empty, 52% on Ru, 38% on S, 9% on Zr", "1.08: down, empty, 49% on Ru, 41% on S, 10% on Zr"], "r²SCAN+rVV10 with spin–orbit coupling": ["0.42: empty", "0.50 (×2): empty"]}, "charge_correction_eV": 0.44, "nearest_atoms": ["Ru 0.00 0.00 0.14", "S 1.71 -0.99 1.35", "S -1.73 -0.99 1.35", "S 0.00 1.99 1.35", "S 0.00 -1.93 -1.40", "S 1.68 0.98 -1.40", "S -1.68 0.98 -1.40", "Zr -1.86 3.18 -0.10", "Zr 1.85 3.18 -0.10", "Zr -3.68 0.03 -0.11", "Zr -1.83 -3.19 -0.11", "Zr 1.82 -3.20 -0.10", "Zr 3.68 0.03 -0.10"], "next_states_found": [{"higher_by_eV": {"HSE06": 0.17}, "net_spin_μB": 1, "structure": "One S lies 0.26 Å outwards and 1.04 Å sideways from a site of S, with 1 S at 2.09 Å and 2 Zr at 2.59 and 2.72 Å. From it, that site's other neighbours are 1 Zr at 3.88 Å. One Ru lies 0.28 Å sideways from a site of Zr, with 6 S at 2.37, 2.42 (×2), 2.45, 2.48 and 2.50 Å and 5 Zr at 3.16, 3.43, 3.60, 3.74 and 3.76 Å. Around a taken site of Zr, S–S has closed from 3.68 to 3.23 Å. Those two sites are 4.48 Å apart. Of the host's atoms, these have drawn apart: S–Zr from 2.56 to 3.47 Å. The sheet bends by 0.2 Å across the cell."}, {"higher_by_eV": {"HSE06": 0.37}, "net_spin_μB": 1, "structure": "One Ru lies 0.26 Å along the normal from a site of Zr, with 6 S at 2.30 (×3) and 2.51 (×3) Å and 6 Zr at 3.70 (×4) and 3.71 (×2) Å."}]}, {"charge": 0, "method": "HSE06", "net_spin_μB": 2, "structure": "One Ru lies on a site of Zr, with 6 S at 2.40 (×2) and 2.45 (×4) Å and 6 Zr at 3.60 (×2) and 3.64 (×4) Å.", "largest_moments_μB": ["Ru 1.53", "S 0.12", "S 0.11"], "Bader_charges_e": ["Ru +1.01"], "one_electron_levels_in_the_gap_eV": {"HSE06": ["1.48 (×2): down, empty, 55% on Ru, 32% on S, 14% on Zr"], "r²SCAN+rVV10 with spin–orbit coupling": ["0.21: filled", "0.72: empty", "0.80: empty"]}, "nearest_atoms": ["Ru 0.00 0.00 0.00", "S 1.71 0.99 -1.35", "S -1.71 -0.99 1.36", "S 0.00 -1.99 -1.42", "S -1.72 1.00 -1.42", "S 1.72 -1.00 1.43", "S -0.01 1.99 1.43", "Zr -1.80 3.12 0.00", "Zr 1.80 -3.12 0.00", "Zr 3.63 -0.01 0.07", "Zr -3.64 0.01 -0.06", "Zr 1.81 3.15 0.07", "Zr -1.82 -3.15 -0.06"]}, {"charge": -1, "method": "HSE06", "net_spin_μB": 1, "structure": "One Ru lies on a site of Zr, with 6 S at 2.47 Å and 6 Zr at 3.55 (×2) and 3.58 (×4) Å.", "largest_moments_μB": ["Ru 0.87"], "Bader_charges_e": ["Ru +0.84"], "one_electron_levels_in_the_gap_eV": {"HSE06": ["0.24 (×2): down, filled, 47% on Ru, 44% on S, 9% on Zr", "1.86: down, empty, 35% on Ru, 33% on S, 31% on Zr"], "r²SCAN+rVV10 with spin–orbit coupling": ["0.14: filled", "0.20: filled", "0.41: filled", "0.47: filled", "1.08: empty"]}, "charge_correction_eV": 0.44, "nearest_atoms": ["Ru 0.00 0.00 0.00", "S 0.00 2.02 1.42", "S 1.74 1.01 -1.42", "S 1.75 -1.00 1.42", "S -1.74 1.01 -1.42", "S 0.00 -2.01 -1.43", "S -1.75 -1.00 1.43", "Zr -1.78 -3.08 0.00", "Zr -3.56 0.01 0.00", "Zr 1.79 -3.09 0.00", "Zr 1.79 3.10 0.00", "Zr 3.57 0.01 0.00", "Zr -1.78 3.10 0.00"]}, {"charge": -2, "method": "HSE06", "net_spin_μB": 0, "structure": "One Ru lies 0.10 Å sideways from a site of Zr, with 6 S at 2.47 (×2), 2.49 (×2) and 2.51 (×2) Å and 6 Zr at 3.37, 3.43 (×2), 3.55 (×2) and 3.61 Å.", "Bader_charges_e": ["Ru +0.63"], "one_electron_levels_in_the_gap_eV": {"HSE06": ["0.50 (×2): filled, 53% on Ru, 37% on S, 10% on Zr", "0.55: filled, 58% on Ru, 32% on S, 10% on Zr"], "r²SCAN+rVV10 with spin–orbit coupling": ["0.56 (×4): filled", "0.69 (×2): filled"]}, "charge_correction_eV": 1.79, "nearest_atoms": ["Ru 0.00 0.00 0.00", "S 1.76 1.07 -1.43", "S 0.04 2.06 1.44", "S 0.04 -1.95 -1.50", "S -1.72 -0.94 1.51", "S -1.70 1.08 -1.46", "S 1.78 -0.93 1.47", "Zr -1.69 -2.92 0.00", "Zr 1.78 -2.93 -0.01", "Zr -3.43 0.08 0.01", "Zr -1.70 3.12 0.00", "Zr 3.55 0.08 0.01", "Zr 1.81 3.13 0.00"]}], "lowest_neutral_shapes_of_the_search": [{"method": "r²SCAN+rVV10, roughly, in the small cell", "above_the_lowest_eV": 0.0, "net_spin_μB": 2, "structure": "One Ru lies on a site of Zr, with 6 S at 2.41 (×2) and 2.46 (×4) Å and 6 Zr at 3.59 (×2) and 3.65 (×4) Å."}, {"method": "r²SCAN+rVV10, roughly, in the small cell", "above_the_lowest_eV": 1.13, "net_spin_μB": 0, "structure": "One Ru lies 0.61 Å sideways from a site of Zr, with 6 S at 2.37 (×2), 2.43 (×2), 2.48 and 2.52 Å and 3 Zr at 2.98, 3.20 and 3.28 Å. Around a taken site of Zr, S–S has closed from 3.68 to 3.20 Å and S–S has closed from 3.68 to 3.23 Å. Of the host's atoms, these have drawn together: S–S from 3.58 to 2.15 Å. The sheet bends by 0.2 Å across the cell."}, {"method": "r²SCAN+rVV10, roughly, in the small cell", "above_the_lowest_eV": 1.75, "net_spin_μB": 0, "structure": "One Ru lies 0.31 Å sideways from a site of Zr, with 6 S at 2.41 (×2), 2.42 (×2), 2.45 and 2.62 Å and 3 Zr at 3.15, 3.17 and 3.83 Å. Of the host's atoms, these have drawn together: S–S from 3.68 to 2.07 Å. Of the host's atoms, these have drawn apart: S–Zr from 2.57 to 3.67 Å and S–Zr from 2.57 to 3.69 Å."}], "run_times": ["r²SCAN+rVV10 single point in our DFT code (36 atoms): 11 s on 4 vCPUs (AMD EPYC).", "r²SCAN+rVV10 rough relaxations of the search, up to eight in turn, in our DFT code, 15 runs (36 atoms): 69 to 1,047 s each on 4 vCPUs (AMD EPYC 9755).", "relaxations with a learned potential, and not DFT (36 atoms): 2 s on one shared H100.", "r²SCAN+rVV10 single point in our DFT code, 7 runs (108 atoms): 29 to 203 s each on 16 vCPUs (AMD EPYC, AMD EPYC 9755, Intel Xeon Platinum 8259CL).", "r²SCAN+rVV10 relaxation in our DFT code, 11 runs (108 atoms): 141 to 565 s each on 16 vCPUs (AMD EPYC 9755).", "HSE06 single point in our DFT code (108 atoms): 15 s on one H200.", "HSE06 relaxation in our DFT code, 12 runs (108 atoms): 12 to 33 s each on one H100.", "HSE06 search for a lower electronic state in our DFT code, 6 runs (108 atoms): 29 to 62 s each on one H100.", "r²SCAN+rVV10 search for a lower electronic state in our DFT code, 6 runs (108 atoms): 278 to 782 s each on 16 vCPUs (AMD EPYC 9755, Intel Xeon 6975P-C).", "screened hybrid single point in our DFT code (108 atoms): 24 s on one H100.", "screened hybrid single point with a search for a lower electronic state in our DFT code, 5 runs (108 atoms): 43 to 145 s each on one H100.", "rev-vdW-DF2 single point in our DFT code (108 atoms): 21 s on 16 vCPUs (AMD EPYC).", "rev-vdW-DF2 relaxation with a search for a lower electronic state in our DFT code, 5 runs (108 atoms): 94 to 493 s each on 16 vCPUs (AMD EPYC 9755, Intel Xeon 6975P-C, Intel Xeon Platinum 8259CL).", "r²SCAN+rVV10 spin–orbit single point in our DFT code (108 atoms): 16 s on one H200.", "r²SCAN+rVV10 spin–orbit single point with a search for a lower electronic state in our DFT code, 5 runs (108 atoms): 23 to 58 s each on one H100."]}